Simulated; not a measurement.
{"formula": "Zr2Pd2AgAuIn2", "space_group": "P-4m2", "property": "optical response and colour of a metal", "method": {"name": "r²SCAN", "program": "dft", "known_error": "In our tests on 21 metals, its reflectance near 633 nm missed the measured one by 4 percentage points in the median, but by 19 to 28 in copper, TiN and AuAl₂, and in an earlier test by 38 in VN."}, "notes": ["The spectrum is that of independent particles, without local fields or spin–orbit coupling. The free electrons' damping isn't calculated, but taken as 0.1 eV. The transitions between bands are smeared by 0.1 eV, and their lifetimes, which would smooth peaks and dips, are left out.", "A reflectance is a flat surface's at normal incidence, and the colour is that of its mirror reflection in daylight. They and ε are means over polarisations. The film is free-standing and has that mean ε, and the sunlight is AM1.5G. The sphere is far smaller than the wavelength, and a value for a range is a mean over photon energy. The dip is the lowest clear local minimum from 390 to 750 nm, and its place is only rough.", "The lowest plasmon is taken as the first energy at which ε₁ rises through zero with an ε₂ under 2, or under 5 if that zero is sharp. The strongest peak of energy loss can lie far higher. Over 8 eV ε₁ often grazes zero, so the plasmon can be many eV wide, and another zero could have counted. Its energy hasn't been tested against measurement."], "structure": {"cell": {"a": 4.718, "c": 6.666}, "sites": [["Zr", "2g", 0, 0.5, 0.2569], ["Pd", "1a", 0, 0, 0], ["Pd", "1c", 0.5, 0.5, 0.5], ["Ag", "1b", 0.5, 0.5, 0], ["Au", "1d", 0, 0, 0.5], ["In", "2g", 0, 0.5, 0.7553]], "relaxed_in": "r²SCAN", "starting_structure": "a calculated one from the Open Quantum Materials Database"}, "values": {"unscreened_plasma_energy_of_free_electrons_eV": 4.3, "least_unscreened_plasma_energy_over_polarisations_eV": 4.14, "polarisation_of_plasmon_and_onset": "none, as they are those of the mean ε", "lowest_plasmon_eV": 12.65, "interband_onset_eV": null, "reflectance_percent": {"450 nm": 39, "550 nm": 40, "633 nm": 44, "650 nm": 46}, "permittivity_at_633_nm": {"ε1": 0.76, "ε2": 12}, "dip_in_reflectance": {"wavelength_nm": 470, "reflectance_percent": 39}, "interband_ε2": {"0.5 eV": 26, "0.75 eV": 25, "1 eV": 27, "1.25 eV": 25, "1.5 eV": 22, "2 eV": 11, "3 eV": 13, "5 eV": 12}, "colour_CIELAB": {"L*": 70, "a*": 1, "b*": 1, "C*": 2}, "sunlight_absorbed_by_an_opaque_piece_percent": 48, "daylight_through_a_10_nm_film_percent": 36, "width_of_hyperbolic_range_eV": 0.0, "absorption_of_a_small_sphere_in_water_um2_per_um3": {"400 to 700 nm": 15, "700 to 1350 nm": 6.5}, "mean_interband_ε2_from_800_to_2500_nm": 25}, "ground_state": {"method": "r²SCAN", "program": "dft", "energy_above_hull_meV_per_atom": 48, "magnetic_order": "none"}, "notes_on_the_results": {"notes": ["The free electrons' plasma energy is 4.30 eV (4.4 across c and 4.1 along c). The mean ε₁ first rises through zero at 1.91 eV, but with an ε₂ of 12 that is too damped to count as a plasmon. The lowest zero that is sharp, or has little loss, is the plasmon at 12.65 eV.", "Up to 8 eV, the mean ε₂ of the transitions between bands has local peaks of 16 at 3.4 eV and 15 at 4.7 eV. It is already over 1 at 0.3 eV, the lowest energy that is looked at, so no onset is given. A clear window, in which it stays under 1 just above the plasmon, is looked for only where the plasmon lies under 5 eV.", "Between 0.5 and 5 eV, a small sphere of it in water absorbs with its most prominent peak at 2.00 eV, where its cross-section for each volume is 16 μm² per μm³ and ε is 1.4 + 11i. By 5 eV that cross-section has risen further, to 43. The sphere's plasmon needs ε₁ near −3.5 and a small ε₂.", "From 0.98 eV to 1.10 eV, ε₁ is negative for one polarisation and positive for another. But to count as hyperbolic it has to be larger in size than ε₂ in both, and no such range is 0.05 eV wide. Within that stretch it comes nearest at 1.03 eV, where ε is −1.2 + 29i across c and 1.3 + 29i along c."]}, "run_times": {"this_property": ["r²SCAN single point with independent-particle optics (8 atoms, 392 k-points, 196-point k-mesh for the optics, 128 bands, k·p interpolation between the k-points): 81 s on 4 vCPUs (AMD EPYC)."]}}